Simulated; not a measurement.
{"formula": "SrAu2(SO4)4", "space_group": "C2/c", "property": "surface energy and band edges", "of": {"face": "(0 0 1)", "terminations": ["Sr, with O at 0.99 Å beneath it as cut", "O, with 4 O at 0.45 Å beneath it as cut"]}, "method": {"name": "r²SCAN on a slab", "program": "dft"}, "notes": ["The cut breaks 5.2 Sr–O (2.48 to 2.66 Å) bonds per nm², for the two new faces together.", "The slab's two sides differ, so its energy and stress are their means, and any pair of numbers is in the order of the terminations.", "The slab is bare and stoichiometric. A learned potential (PET-OMat) chose its cut.", "The values leave out spin–orbit coupling.", "The remaining notes are on the crystal's structure and ground state.", "In our tests on compounds of Rh, Ir, Pd, Pt or Au with oxygen or a halogen, the gap in r²SCAN was typically 30 to 50% narrower than HSE06's, which may itself be too wide."], "caution": "Some of these results are doubtful; see the notes after them.", "structure": {"cell": {"a": 9.8, "b": 15.754, "c": 10.566, "beta": 115.29}, "sites": [["Sr", "4e", 0, 0.371, 0.25], ["Au", "4a", 0, 0, 0], ["Au", "4c", 0.25, 0.25, 0], ["S", "8f", 0.0672, 0.1948, 0.5337], ["S", "8f", 0.2056, 0.4436, 1.005], ["O", "8f", 0.0068, 0.1186, 0.4348], ["O", "8f", 0.0365, 0.2116, 0.8944], ["O", "8f", 0.0584, 0.2643, 0.4418], ["O", "8f", 0.1267, 0.0386, 0.9037], ["O", "8f", 0.1404, 0.428, 0.1013], ["O", "8f", 0.1439, 0.4886, 0.4053], ["O", "8f", 0.1928, 0.3653, 0.9143], ["O", "8f", 0.2119, 0.1768, 0.6465]], "relaxed_in": "r²SCAN", "starting_structure": "a calculated one from the Materials Project", "slab": {"atoms": 138, "thickness_A": 28.7, "surface_cell": {"a": 9.28, "b": 9.28, "gamma": 116.2}}}, "values": {"mean_surface_energy_J_per_m2": null, "ionisation_energy_eV": null, "electron_affinity_eV": null}, "ground_state": {"method": "r²SCAN", "program": "dft", "energy_above_hull_meV_per_atom": 0, "magnetic_order": "none"}, "notes_on_the_results": {"notes": ["As cut, the slab has an electric field inside, from a polar cut or from charge that passes between its sides, and it wasn't relaxed. Another termination of this face needn't have one. Such a field tilts a slab's levels, and makes its energy depend on its thickness. So its figures are unreliable, and none is given as a value."], "on_the_method": {"known_error": "None applies, since it gives no value."}}, "run_times": {"this_property": ["The learned potential PET-OMat, first guess at the structure, which DFT may not use (46 atoms): 22 s on 4 vCPUs (AMD EPYC).", "The learned potential PET-OMat, screening and relaxations of candidate slabs, 8 runs: from 8 s (at most 128 atoms) to 15 min (at most 200 atoms, 8 faces) on 16 vCPUs, summing to 51 min.", "r²SCAN single point, 28 runs: from 15 s (46 atoms, 3×3×3 k-mesh) to 12 min (184 atoms, 24 k-points, cell with vacuum) on 16 vCPUs (AMD EPYC), summing to 95 min.", "r²SCAN single point (230 atoms, 24 k-points, cell with vacuum): 8.7 min on 32 vCPUs (AMD EPYC).", "r²SCAN relaxation in a fixed cell, 2 runs (cell with vacuum): 3.2 min (92 atoms, 4 k-points, 11 steps) and 13 min (138 atoms, 6 k-points, 23 steps) on 16 vCPUs (AMD EPYC).", "r²SCAN single point with band energies, 3 runs: from 12 s (46 atoms, 20 k-points, bands at 1 k-point) to 6.4 min (138 atoms, 9 k-points, bands at 14 k-points, cell with vacuum) on 16 vCPUs (AMD EPYC), summing to 6.8 min.", "HSE06 single point with band energies (46 atoms, 20 k-points, bands at 1 k-point): 35 s on 32 vCPUs (AMD EPYC).", "Together these used 50 vCPU-hours.", "These runs were for 7 cuts of its faces together."]}}